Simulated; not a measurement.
{"formula": "Cu3Nb2O8", "space_group": "P-1", "property": "refractive index and optical absorption", "method": {"name": "r²SCAN by independent particles, moved to HSE06's gap, without excitons, local fields, phonons or spin–orbit coupling", "program": "dft", "known_error": "We have no test on magnets, and in our tests on 54 other crystals with direct gaps over 1.2 eV, it missed the refractive index measured below the gap by 3% on average."}, "notes": ["The onsets share the error of HSE06's gap. In our tests on nine magnetic oxides of copper, HSE06's gap was always wider than the measured one, by 1.4 eV on average.", "The remaining notes are on the crystal's structure and ground state.", "A crystal with this formula and space group has been made, but this one began from another, predicted structure, and needn't have the same arrangement of atoms.", "r²SCAN can choose the wrong magnetic order, or give one to a crystal that really has none."], "caution": "Some of these results are doubtful; see the notes after them.", "structure": {"cell": {"a": 5.714, "b": 5.289, "c": 6.477, "alpha": 79.1, "beta": 95.11, "gamma": 65.28}, "sites": [["Cu", "1a", 0, 0, 0], ["Cu", "2i", 0.2697, 0.154, 0.3383], ["Nb", "2i", 0.3623, 0.367, 0.8364], ["O", "2i", 0.0984, 0.6996, 0.6807], ["O", "2i", 0.2457, 0.1456, 0.0383], ["O", "2i", 0.314, 0.6083, 0.1068], ["O", "2i", 0.3866, 0.1655, 0.6195]], "relaxed_in": "r²SCAN", "starting_structure": "a calculated one from the Open Quantum Materials Database"}, "values": {"refractive_index_at_long_wavelengths": 2.04, "electronic_permittivity": 4.18, "refractive_index_at_589_nm": 2.11, "refractive_index_at_589_nm_by_polarisation": {"at 49° from a": 1.98, "at 37° from c": 2.11, "at 46° from a": 2.22}, "birefringence_at_long_wavelengths": 0.21, "birefringence_at_589_nm": 0.234, "abbe_number": 22, "onset_of_direct_absorption_at_1_per_μm_eV": 3.63, "onset_above_band_gap_eV": 0.12, "onset_of_direct_absorption_at_10_per_μm_eV": 3.85, "direct_absorption_at_589_nm_per_μm": 0, "efficiency_of_an_ideal_solar_cell_0.5_μm_thick_by_direct_absorption_percent": 0.8}, "ground_state": {"method": "r²SCAN", "program": "dft", "energy_above_hull_meV_per_atom": 89, "magnetic_order": "antiferromagnetic"}, "notes_on_the_results": {"notes": ["Every transition is moved up by 2.15 eV, which makes the least direct gap 3.62 eV, as in HSE06. The band gap in HSE06 is 3.51 eV, and without phonons nothing is absorbed between the two.", "The transition across r²SCAN's least direct gap is forbidden or nearly so: its Kane energy 2|p|²/m is under 0.01 eV. No transition at that point up to 3.0 eV higher has a mean Kane energy of 1 eV.", "The polarisations' onsets lie close together: their spread, from where one reaches 1 per μm to where all do, is 0.07 eV.", "Up to 11 eV, the mean ε₂, smoothed, has peaks of 2.7 at 4.7 eV, 4.1 at 7.2 eV and 4.5 at 9.4 eV.", "The shift exceeds the gap that it corrects, so the strength of the absorption near the edge is uncertain. Where that absorption is strong, the index is uncertain too, even at long wavelengths. In a magnet one shift for all transitions is crude, and those within an ion's own shell, which colour many such crystals, are missing.", "The remaining notes are on the crystal's structure and ground state.", "The crystal's relaxation moved far from the starting structure.", "Another structure of this formula, one from the Materials Project in space group P-1 too but with its atoms arranged differently, lies 60 meV per atom below the crystal.", "Without a U, the gap in r²SCAN of a compound with moments on an open d shell can be several times too narrow."]}, "run_times": {"this_property": ["HSE06 single point with band energies (26 atoms, 24 k-points, bands at 7 k-points, spin-polarised): 1.7 min on 16 vCPUs (AMD EPYC).", "r²SCAN single point with independent-particle optics, 2 runs (26 atoms, 140 k-points, spin-polarised): 2.6 min (1 k-point for the optics, 54 empty bands) and 15 min (95 empty bands) on 16 vCPUs (AMD EPYC).", "Together these used 5.0 vCPU-hours."]}}